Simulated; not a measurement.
{"material": "amorphous Al₅₄Hf₂₆Si₁₂Y₈ oxide", "nominal_atomic_percent": {"Al": 20.07, "Hf": 9.67, "O": 62.83, "Si": 4.46, "Y": 2.97}, "how_its_cells_were_made": "The learned potential PET-MAD-S 1.6 cooled 6 melts of about 100 atoms (starting temperature 3700 to 4500 K) at 81 to 99 K/ps, with its pressure corrected to DFT's, to 45% of their starting temperature, and then to 300 K in a few ps. VASP, in r²SCAN+rVV10 without spin, then relaxed each glass's atoms and volume at 0 K. Springs kept the hot anions from pairing. So fast a quench leaves more disorder than a real glass has, and the composition may really crystallise or unmix.", "cell": "Number 6 of 6. One cell's values scatter about the glass's.", "atoms_in_the_cell": {"Al": 19, "Hf": 9, "O": 61, "Si": 5, "Y": 3}, "structure": {"method": "A learned potential's quench, last relaxed in r²SCAN+rVV10 by our DFT code.", "cubic_cell_side_angstrom": 10.398, "positions_angstrom": {"Al": [[3.98, 8.62, 2.47], [9.08, 0.22, 8.38], [9.62, 6.53, 4.32], [8.01, 4.11, 5.12], [5.21, 7.19, 0.65], [4.27, 0.72, 3.73], [6.51, 1.77, 9.01], [9.62, 1.47, 5.68], [3.89, 0.99, 0.75], [9.61, 2.26, 0.08], [6.94, 8.22, 3.52], [10.24, 4.22, 2.76], [10.14, 7.8, 9.36], [1.42, 4.12, 10.4], [7.11, 8.49, 9.2], [1.34, 0.27, 3.91], [5.37, 4.5, 3.27], [2.69, 3.16, 2.9], [0.14, 6.72, 6.83]], "Hf": [[4.47, 4.08, 0.48], [1.83, 2.18, 8.13], [1.31, 4.09, 5.63], [1.67, 6.79, 1.23], [8.41, 6.69, 1.47], [4.68, 9.86, 8.49], [6.8, 0.59, 6.03], [1.81, 9.55, 7.31], [4.84, 3.39, 6.0]], "O": [[3.45, 7.77, 0.95], [8.98, 7.33, 5.88], [8.19, 2.08, 1.29], [6.02, 3.37, 9.76], [0.99, 8.67, 0.06], [4.72, 5.88, 9.8], [1.25, 5.41, 7.14], [7.67, 5.11, 6.72], [5.06, 5.52, 1.86], [8.02, 6.69, 3.53], [1.58, 9.9, 5.44], [2.63, 7.49, 3.19], [2.91, 3.51, 9.47], [8.38, 1.7, 9.17], [7.1, 7.0, 10.35], [2.38, 4.7, 1.56], [1.73, 5.86, 9.86], [6.85, 7.43, 7.74], [5.98, 2.15, 7.28], [8.23, 8.66, 2.05], [2.61, 5.39, 4.83], [7.9, 4.74, 0.88], [0.45, 2.41, 6.49], [10.1, 0.91, 4.08], [5.47, 8.67, 9.88], [3.36, 7.61, 5.82], [2.65, 1.42, 3.68], [9.72, 4.88, 5.1], [0.51, 0.4, 8.26], [1.27, 9.78, 2.38], [2.35, 0.52, 0.11], [8.8, 0.22, 6.63], [4.13, 9.38, 4.18], [10.0, 6.78, 0.39], [3.11, 0.65, 7.83], [6.07, 3.26, 2.18], [6.28, 4.36, 4.75], [8.1, 2.35, 5.46], [5.91, 7.57, 4.88], [1.1, 3.46, 3.67], [3.32, 8.43, 8.23], [9.22, 6.49, 8.18], [2.88, 3.14, 6.58], [4.02, 3.64, 3.96], [10.16, 0.64, 0.69], [5.2, 9.56, 6.48], [8.52, 3.82, 3.2], [5.32, 1.49, 4.89], [3.62, 2.53, 1.5], [0.71, 7.99, 7.87], [4.89, 4.91, 7.29], [6.78, 10.3, 8.26], [0.79, 7.19, 5.11], [5.05, 1.02, 9.84], [4.36, 10.4, 2.08], [8.83, 9.03, 9.22], [7.23, 9.92, 4.23], [0.05, 3.55, 1.15], [10.4, 6.02, 2.72], [0.42, 2.99, 9.31], [5.65, 8.01, 2.26]], "Si": [[1.11, 10.12, 0.78], [7.62, 3.48, 1.84], [8.05, 6.66, 7.0], [2.35, 6.94, 4.67], [4.72, 8.46, 5.39]], "Y": [[8.65, 0.27, 2.56], [6.6, 5.19, 8.79], [3.19, 6.14, 8.15]]}}, "density": {"method": "The volume that VASP's r²SCAN+rVV10 gave after the learned potential's quench.", "known_error": "It was 4% from the measured density (root mean square) in 45 oxide glasses and dense films.", "g_per_cm3": 5.17}, "thermal_conductivity": {"method": "Calculated by the harmonic theory of Allen and Feldman, in r²SCAN+rVV10 without spin, by our plane-wave PAW DFT code. That relaxed the cell's atoms again at its volume, to 0.003 eV/Å, and found its force constants by perturbation theory, at 500 eV and Γ. They were interpolated to 4×4×4 wavevectors, with the long-ranged forces of the Born charges. A mode's diffusivity sums its couplings to the others by the heat flux, and we gave that sum's delta function a Gaussian's standard deviation of 1.5 meV, which is four spacings of the lower half of the modes. The modes have Bose–Einstein statistics, and the structure is frozen at every temperature. Anharmonicity, the long free paths of sound waves, any electrons' heat and a film's interfaces are left out.", "known_error": "It usually reads low, and it failed its check on films. For about 55 bulk oxide glasses at room temperature, it gave a median 0.8 of the measured value, and 0.65 to 1.1 for eight in ten. About a quarter of those were measured as diffusivities, which we multiplied by our own heat capacities. For 19 oxide and nitride films the median was 0.8 too, but that range was 0.5 to 1.6, and it predicted the changes between one laboratory's films no better than assuming none. In–Zn and In–Ga–Zn oxides read 0.45 to 0.75, and no oxide of Hf or Zr could be checked. Other temperatures are nearly unchecked, and the cold values can be much lower still, as Si₃N₄'s was at 100 K.", "at_300_k_w_per_m_k": 0.949, "along_x_y_and_z_at_300_k_w_per_m_k": [1.01, 0.877, 0.958], "by_temperature_w_per_m_k": {"100 K": 0.395, "150 K": 0.593, "200 K": 0.748, "250 K": 0.864, "300 K": 0.949, "400 K": 1.06, "500 K": 1.12, "600 K": 1.16}}, "dielectric_response": {"method": "Perturbation theory in r²SCAN+rVV10 by our DFT code, on a shifted 2×2×2 mesh, with the ions' part from the harmonic modes at Γ. One soft mode can dominate that part in a cell.", "known_error": "These weren't themselves checked against measurements. In 356 oxide cells both constants were a median 2% above those of a method in VASP, whose static constant erred by about 25% against measured oxides. That one was 1.6 to 1.8 times too high for five of nine films with much La or Zr, and only 0.4 to 0.6 of the four highest measured constants, those of Nb₂O₅, SrTa₂O₆, LaLuO₃ and a bismuth borate.", "electronic_dielectric_constant": 3.28, "static_dielectric_constant": 13.9, "mean_born_charges_e": {"Al": 2.91, "Hf": 4.63, "O": -2.04, "Si": 3.21, "Y": 3.79}}, "run_times": ["r²SCAN+rVV10 relaxation, perturbation theory with a field and Allen–Feldman sums in our DFT code (97 atoms): 447 s on 16 vCPUs (AMD EPYC)."]}